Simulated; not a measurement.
{"formula": "La2PuN4", "space_group": "Pbam", "property": "band gap", "method": {"name": "HSE06, without phonons or spin–orbit coupling", "program": "dft", "known_error": "We have no test on such magnets, and in our tests on four magnetic dioxides of actinides HSE06 missed the measured gap by 0.3 eV on average."}, "notes": ["Whether the gap is direct is judged in the zone of the magnetic cell, which is twice as large as the crystal's primitive cell and folds its bands.", "Spin–orbit coupling, which is left out, splits a partly filled f shell, and may change this gap markedly.", "The remaining notes are on the crystal's structure and ground state.", "A partly filled 5f shell has several states in r²SCAN, and a calculation can end in one that is up to 0.1 eV per atom above the lowest, with another gap and another ranking of the magnetic orders.", "r²SCAN puts the filled 5f levels of plutonium too high and the empty ones too low, so the real gap may be much wider than r²SCAN's.", "r²SCAN can choose the wrong magnetic order, or give one to a crystal that really has none."], "caution": "The crystal's structure or ground state is in some doubt; see the notes after the results.", "values": {"band_gap_eV": 1.7, "gap_type": "indirect, but nearly direct", "least_direct_gap_eV": 1.72, "band_gap_with_spin_orbit_eV": null}, "structure": {"cell": {"a": 6.137, "b": 10.038, "c": 3.64}, "sites": [["La", "4g", 0.0695, 0.3244, 0], ["Pu", "2b", 0, 0, 0.5], ["N", "4g", 0.2275, 0.0474, 0], ["N", "4h", 0.1289, 0.8205, 0.5]], "relaxed_in": "r²SCAN", "starting_structure": "a calculated one from the Alexandria database"}, "ground_state": {"method": "r²SCAN", "program": "dft", "energy_above_hull_meV_per_atom": 0, "band_gap_eV": 0.71, "band_gap_with_spin_orbit_eV": 0.64, "magnetic_order": "antiferromagnetic"}, "notes_on_the_results": {"notes": ["HSE06 with spin–orbit coupling isn't set up here for magnets. The change that the coupling makes in r²SCAN would leave a gap of 1.63 eV, but what it does to this partly filled shell there needn't hold in HSE06.", "The remaining notes are on the crystal's structure and ground state.", "The ground state's moments on plutonium are the spins alone, without the orbital moments that spin–orbit coupling brings. The real moments on plutonium, and their order, may be quite different, or they may vanish."]}, "run_times": {"this_property": ["HSE06 single point with band energies (28 atoms, 24 k-points, bands at 10 k-points, spin-polarised): 53 min on 16 vCPUs (Intel Xeon).", "PBEsol+U single point, 2 runs (28 atoms, 6 k-points, spin-polarised): 30 to 36 s each on 4 vCPUs (Intel Xeon).", "PBEsol+U search for the lowest filling of the orbitals (28 atoms, 6 k-points, spin-polarised, light settings): 3.8 min on 4 vCPUs (Intel Xeon).", "HSE06 single point (28 atoms, 24 k-points, spin-polarised): 72 min on 16 vCPUs (Intel Xeon).", "Together these used 34 vCPU-hours."]}}